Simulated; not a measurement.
{"subject": "Segregation of Al in place of Mo to the coincidence interface of tetragonal MoSi2(110) with Si-terminated 3C-SiC(111)", "series": ["Guests in place of Mo at the coincidence interface of tetragonal MoSi2(110) with Si-terminated 3C-SiC(111), in which the guest changes", "Al in place of Mo at the interfaces of MoSi2 (C11b), in which the other material or the faces that meet changes"], "method": "Plane-wave PAW r²SCAN, at a cutoff of 450 eV, with no spin–orbit coupling, zero-point energy or entropy. The periodic cell has 144 sites and one guest for every 0.71 nm² of the interface, 9.0 Å from its images. Its size is fixed, and its second interface, whose atoms are held, is 13.5 Å away across the MoSi2. The learned potential PET-MAD proposed forms at the interface from 41 starts. r²SCAN relaxed 7 of those forms, mostly the likeliest to be lowest. The perfect crystal, in a cell of 81 sites, was searched likewise. Throughout, the perfect crystal included, the guest replaces one Mo atom. It may prefer another sort of site, which isn't compared here. A guest beside a vacancy wasn't tried, and a large one may lie lower there. Nor was it tried on the sites of the SiC or inside that, where it may lie lower. Relaxations ran to 0.015 eV/Å, looser than the program's default, on 6 k-points with a Gaussian smearing of 0.25 eV. Each energy is a single point on 35 k-points, at a smearing of 0.15 eV, with a search for lower electronic states, extrapolated to no smearing. In those the program solves a few k-points and interpolates to the rest, which isn't its default, and the search's trials take a coarser mesh. The other cells' meshes are about as dense. The other methods are such single points on r²SCAN's lowest structures, scaled to their own volume of MoSi2: PBEsol (390 eV, lengths × 0.9978) and RPBE (390 eV, lengths × 1.0101). Neighbours are an element's atoms up to 1.25 times as far as its nearest. A segregation energy is a form's energy less that of the guest's lowest form in the perfect crystal, so a negative one means that the interface binds it. The perfect crystal's lowest form was also relaxed in r²SCAN in a cell of 432 sites. That changes its lowest energy by -0.36 eV in r²SCAN, -0.29 eV in PBEsol and -0.29 eV in RPBE, and the segregation energies count from there. Whether the guest would dissolve or precipitate isn't tested.", "known_errors": "In our tests on 6 cases at interfaces, twice the area moved the lowest segregation energy by 0.04 eV on average (8% of the mean size, and at most 0.11 eV), and the change in the work of separation by 0.07 eV on average (8% of the mean size, and at most 0.18 eV). Harder searches on other potentials found a form over 0.05 eV lower, in the bulk or at the interface, in none of 20 random cases, and on the faces in 4 of 20. None of those tests had a compound wire or SiO2. In MoSi2 and WSi2 a defect's energy can converge slowly with the cell's size. So a weak binding's sign may differ at a lower coverage. ", "lab_check": "Too few measurements could be compared to pass or fail our segregation energies at interfaces. Against the only one, a loosely measured enthalpy at Al's interface with Al₂O₃, r²SCAN bound the guest too weakly, by 57% of the measured size.", "clean_interface": {"method": "r²SCAN", "surface_cells_of_wire_and_partner": [4, 9], "angle_between_their_shortest_lattice_vectors_deg": 0.1, "wire_strain_percent": 0, "partner_principal_strains_percent": [-2.0, -2.3], "wire_thickness_A": 13.5, "partner_thickness_A": 10.5, "wire_atoms_in_a_full_layer": 12, "wire_atoms_added_at_the_interface": 0, "wires_outer_layers": [{"atoms": 12, "spacing_from_the_partners_first_layer_A": 2.42}], "pairs_across_the_interface": {"Mo-C": {"shortest_A": 3.04}, "Mo-Si": {"shortest_A": 2.52, "within_3.18_A": {"pairs_per_nm2": 9.9, "mean_A": 2.78}}, "Si-C": {"shortest_A": 3.09}, "Si-Si": {"shortest_A": 2.34, "within_2.66_A": {"pairs_per_nm2": 2.8, "mean_A": 2.4}}}, "work_of_separation_J_m2": 3.28, "work_of_parting_one_layer_within_the_wire_J_m2": 4.05, "found_by": "learned potentials' searches over translations and the number of the wire's formula units, with the lowest forms relaxed in r²SCAN. The orientation and termination were chosen, and the interface was kept sharp."}, "in_the_perfect_crystal": [{"form": "in place of Mo", "r²SCAN": {"site_without_the_guest": {"neighbours": "10 Si at a mean 2.60 Å and 4 Mo at a mean 3.20 Å", "Voronoi_volume_A3": 13.3}, "guest_to_neighbours_A": {"Si": [2.63, 2.63, 2.67, 2.67, 2.67, 2.67, 2.67, 2.67, 2.67, 2.67], "Mo": [3.2, 3.2, 3.2, 3.2]}, "guest_Voronoi_volume_A3": 14.1, "largest_move_of_the_host_A": 0.07, "guest_Bader_charge_e": 2.08}}], "at_the_interface": [{"form": "in place of Mo, 1.1 Å from the plane (the roomiest site)", "such_places_per_nm2": 1.41, "r²SCAN": {"site_without_the_guest": {"neighbours": "11 Si at a mean 2.73 Å, 1 C at a mean 3.04 Å and 2 Mo at a mean 3.26 Å", "Voronoi_volume_A3": 14.5}, "guest_to_neighbours_A": {"Si": [2.58, 2.59, 2.68, 2.69, 2.71, 2.74, 2.76, 2.82, 3.06, 3.07], "Mo": [3.06, 3.07], "C": [3.14]}, "guest_Voronoi_volume_A3": 15.5, "largest_move_of_the_host_A": 0.23, "guest_Bader_charge_e": 1.55, "segregation_energy_eV": -2.31}}, {"form": "in place of Mo, 1.2 Å from the plane", "such_places_per_nm2": 1.41, "r²SCAN": {"site_without_the_guest": {"neighbours": "10 Si at a mean 2.64 Å, 2 Mo at a mean 3.16 Å and 4 C at a mean 3.79 Å", "Voronoi_volume_A3": 13.9}, "guest_to_neighbours_A": {"Si": [2.59, 2.64, 2.68, 2.7, 2.71, 2.71, 2.74, 2.79, 2.82, 3.08], "Mo": [3.02, 3.09], "C": [3.33, 3.84, 3.86]}, "guest_Voronoi_volume_A3": 15.3, "largest_move_of_the_host_A": 0.26, "guest_Bader_charge_e": 1.63, "segregation_energy_eV": -1.9}}, {"form": "in place of Mo, 1.3 Å from the plane", "such_places_per_nm2": 1.41, "r²SCAN": {"site_without_the_guest": {"neighbours": "10 Si at a mean 2.64 Å, 2 Mo at a mean 3.17 Å and 3 C at a mean 3.68 Å", "Voronoi_volume_A3": 13.8}, "guest_to_neighbours_A": {"Si": [2.59, 2.6, 2.63, 2.64, 2.7, 2.7, 2.71, 2.72, 2.89, 3.04], "Mo": [3.1, 3.12], "C": [3.27, 3.86, 3.95]}, "guest_Voronoi_volume_A3": 15.0, "largest_move_of_the_host_A": 0.22, "guest_Bader_charge_e": 1.72, "segregation_energy_eV": -1.88}}, {"form": "in place of Mo, 1.4 Å from the plane", "such_places_per_nm2": 1.41, "r²SCAN": {"site_without_the_guest": {"neighbours": "9 Si at a mean 2.55 Å and 2 Mo at a mean 3.09 Å", "Voronoi_volume_A3": 13.2}, "guest_to_neighbours_A": {"Si": [2.6, 2.61, 2.63, 2.65, 2.66, 2.68, 2.74, 2.74, 2.83], "Mo": [3.05, 3.14], "C": [3.48, 3.56, 3.92, 4.21]}, "guest_Voronoi_volume_A3": 15.2, "largest_move_of_the_host_A": 0.43, "guest_Bader_charge_e": 1.74, "segregation_energy_eV": -1.12}}, {"form": "in place of Mo, 3.4 Å from the plane", "such_places_per_nm2": 1.41, "r²SCAN": {"site_without_the_guest": {"neighbours": "10 Si at a mean 2.62 Å and 4 Mo at a mean 3.23 Å", "Voronoi_volume_A3": 13.6}, "guest_to_neighbours_A": {"Si": [2.64, 2.65, 2.66, 2.66, 2.66, 2.67, 2.67, 2.71, 2.76, 2.79], "Mo": [3.01, 3.02, 3.28, 3.33]}, "guest_Voronoi_volume_A3": 14.3, "largest_move_of_the_host_A": 0.28, "guest_Bader_charge_e": 2.0, "segregation_energy_eV": -1.02}}, {"form": "in place of Mo, 3.5 Å from the plane", "such_places_per_nm2": 1.41, "r²SCAN": {"site_without_the_guest": {"neighbours": "10 Si at a mean 2.61 Å and 4 Mo at a mean 3.20 Å", "Voronoi_volume_A3": 13.3}, "guest_to_neighbours_A": {"Si": [2.62, 2.65, 2.66, 2.66, 2.66, 2.68, 2.68, 2.74, 2.76, 2.78], "Mo": [3.04, 3.1, 3.24, 3.29]}, "guest_Voronoi_volume_A3": 14.4, "largest_move_of_the_host_A": 0.3, "guest_Bader_charge_e": 1.97, "segregation_energy_eV": -0.95}}, {"form": "in place of Mo, 3.5 Å from the plane (the tightest site)", "such_places_per_nm2": 1.41, "r²SCAN": {"site_without_the_guest": {"neighbours": "10 Si at a mean 2.60 Å and 4 Mo at a mean 3.16 Å", "Voronoi_volume_A3": 13.1}, "guest_to_neighbours_A": {"Si": [2.65, 2.65, 2.65, 2.66, 2.66, 2.66, 2.68, 2.69, 2.7, 2.7], "Mo": [2.95, 3.08, 3.2, 3.26]}, "guest_Voronoi_volume_A3": 14.0, "largest_move_of_the_host_A": 0.25, "guest_Bader_charge_e": 2.02, "segregation_energy_eV": -0.77}}], "lowest_form": {"segregation_energy_eV": {"r²SCAN": -2.31, "PBEsol": -2.12, "RPBE": -2.13}, "agreement": "The methods agree on the sign. In r²SCAN, PBEsol and RPBE the interface binds the guest. They span 0.19 eV, or 8% of the largest."}, "cohesion": {"method": "The cell is parted between its two materials by 13 Å of vacuum, with a dipole correction, and relaxed. The change in the work of separation is the guest's energy on the faces less that in its lowest form at the interface (Rice and Wang's measure), so a positive one strengthens it and a negative one embrittles it. This is ideal brittle parting, with no plasticity, and it matters only as far as the guest gathers there. r²SCAN relaxed 2 of the potential's forms on the faces. The two materials stay joined at the cell's second interface.", "lab_check": "This sort missed its lab check, of the sign of a guest's effect on adhesion. With the guest in the lowest form that counted on either face, r²SCAN (in some cases r²SCAN+rVV10) had the right sign in 12 of 13 cases where it lowers a measured adhesion, and in 6 of 11 where it raises one (3 of 11 before we found values on oxides' faces unsound, and stopped counting them). With the guest kept on the wire's face those were 9 of 13 and 9 of 11. Most of the measurements are loose, and a bare face can be far more reactive than a real one.", "doubts": ["Some of these results are doubtful; see the notes after them."], "with_the_guest_on_the_face_of_the_wire": {"form": "in place of Mo, in the outermost plane of the face of MoSi2", "r²SCAN": {"site_without_the_guest": {"neighbours": "8 Si at a mean 2.59 Å and 2 Mo at a mean 3.15 Å"}, "guest_to_neighbours_A": {"Si": [2.59, 2.59, 2.68, 2.68, 2.72, 2.72, 2.72, 2.72], "Mo": [3.07, 3.07]}, "largest_move_of_the_host_A": 0.13, "guest_Bader_charge_e": 1.52, "change_in_work_function_eV": 0.2, "segregation_energy_eV": -3.21}, "change_in_work_of_separation_eV_per_guest": {"r²SCAN": -0.9, "PBEsol": -1.01, "RPBE": -0.81}, "at_this_coverage": {"r²SCAN": {"J_m2": -0.2, "percent_of_the_clean_work": -6.2}}, "agreement": "The methods agree on the sign. In r²SCAN, PBEsol and RPBE it lowers the work of this parting, which isn't the easiest. They span 0.20 eV, or 20% of the largest."}, "with_the_guest_on_the_face_of_the_other_material": {"form": "1.7 Å beyond the outermost plane of the face of SiC, with one Mo site left empty on the other face", "r²SCAN": {"site_without_the_guest": {"neighbours": "8 Si at a mean 2.59 Å and 2 Mo at a mean 3.15 Å"}, "guest_to_neighbours_A": {"Si": [2.43, 2.43, 2.43], "C": [2.44]}, "largest_move_of_the_host_A": 0.08, "guest_Bader_charge_e": 1.31, "change_in_work_function_eV": -0.54, "segregation_energy_eV": -3.34}, "change_in_work_of_separation_eV_per_guest": {"r²SCAN": -1.03, "PBEsol": -1.38, "RPBE": -1.18}, "at_this_coverage": {"r²SCAN": {"J_m2": -0.23, "percent_of_the_clean_work": -7.1}}, "agreement": "The methods agree on the sign. In r²SCAN, PBEsol and RPBE it lowers the work of separation of the interface. They span 0.35 eV, or 25% of the largest."}, "notes_on_the_results": {"doubts": ["In r²SCAN, PBEsol and RPBE, on the faces, the cell without the guest is magnetic, and the guest can change its moments."]}}, "structure": {"about": "The lowest form at the interface, relaxed in r²SCAN, in Å, from the guest outwards. The interface is normal to z.", "cell": [[9.035, 0.0, 0.0], [4.496, 7.837, 0.0], [-0.496, 0.055, 24.047]], "atoms": "Al 0.00 0.00 0.00; Si 1.14 0.68 -2.22; Si -1.13 -0.63 -2.24; Si 0.04 -2.67 0.25; Si -2.32 1.33 0.29; Si -2.36 -1.34 0.07; Si 2.36 1.34 0.36; Si 2.39 -1.38 0.13; Si -0.02 2.80 0.26; Si 1.51 0.58 2.59; Mo -1.11 1.96 -2.07; Mo 1.11 -1.92 -2.13; Si -1.57 0.59 2.57; C -0.03 -0.32 3.12; Si -0.02 -2.10 2.59; Si -0.05 3.07 2.61; Si -1.12 -3.25 -2.13; Si 1.14 3.28 -2.11; Si 3.38 -0.62 -2.18; Si -3.38 0.69 -2.16; C 1.47 2.28 3.27; C -1.55 2.28 3.30; C 2.98 -0.37 3.18; C -3.03 -0.37 3.17; Si 2.91 -2.11 2.54; Mo 0.00 0.05 -4.41; Mo 3.35 1.97 -2.16; Mo -3.37 -1.93 -2.20; Si -3.01 -2.13 2.53; Mo -2.22 -3.91 0.04; Mo 2.24 -3.92 0.04; Mo 4.52 0.04 -0.07; C -1.52 -2.95 3.24; C 1.46 -2.96 3.28; Si 2.93 3.16 2.51; Si -0.03 -0.35 5.08; Si 0.01 -2.56 -4.41; Si 2.25 -1.26 -4.43; Si 4.48 0.47 2.45; Si -2.26 1.36 -4.41; Si -0.02 2.66 -4.40; Si -2.27 -1.27 -4.45; Si 2.27 1.37 -4.43; Si -4.50 -2.57 -0.01; Si 4.52 2.63 0.00; Si 1.47 2.25 5.13; Si -1.55 2.25 5.14; Si 2.98 -0.37 5.06; C 4.49 2.26 3.10; C -0.04 1.37 5.76; Si -3.03 -0.37 5.07; C 1.47 -1.23 5.72; C -1.53 -1.23 5.72; Si -1.52 -2.98 5.11; Si 1.48 -2.98 5.13; C -4.56 -2.97 3.11; Mo 2.26 -3.87 -4.39; Mo -2.25 -3.87 -4.42; Mo 4.51 0.05 -4.42; C 2.98 1.36 5.70; C -3.06 1.37 5.73; Si -1.12 -0.58 -6.70; Si -4.50 -2.56 -4.43; Si 1.11 0.72 -6.69; Si 4.49 2.65 -4.41; Si -5.64 -3.24 -2.18; Si 5.65 3.30 -2.14; C -0.02 -3.87 5.73; Mo 1.13 -1.89 -6.66; Mo -1.14 2.03 -6.64; Si 4.49 2.24 5.03; Si 6.04 3.17 2.52; C -4.55 -1.24 5.69; Si -4.55 -2.98 5.07; Si -1.14 -3.20 -6.68; Si 3.39 -0.58 -6.70; C -3.05 -3.84 5.72; Si -3.42 0.71 -6.69; Si 1.13 3.35 -6.69; Mo -3.39 -1.88 -6.67; Mo 3.38 2.03 -6.66; Si -0.05 1.35 7.65; Si 1.48 -1.25 7.60; Si -1.53 -1.25 7.61; Si 2.98 1.35 7.59; Si -3.05 1.35 7.64; C 1.47 0.49 8.24; C -1.55 0.46 8.30; C -0.01 -2.13 8.24; Si -0.02 -3.88 7.61; C -0.04 3.10 8.29; Mo -0.01 0.10 -8.90; Si -4.55 -1.26 7.58; C -3.04 -2.13 8.20; C 2.98 -2.14 8.23; Si -3.05 -3.87 7.60; C -6.04 -3.85 5.76; C 2.96 3.09 8.20; Si -2.27 1.41 -8.88; Si -0.02 2.71 -8.88; Si -2.28 -1.24 -8.94; Si -5.66 -3.20 -6.68; Si 0.01 -2.51 -9.00; Si 2.23 -1.22 -9.00; Si 5.64 3.35 -6.68; Si 2.26 1.40 -8.98; C 4.48 0.47 8.24; Mo 2.26 -3.82 -8.89; Mo -2.25 -3.82 -8.89; Mo 4.50 0.09 -8.92; Si 1.49 0.48 10.11; Si 4.46 2.71 -8.94; Si 0.01 -2.14 10.13; Si -4.52 -2.50 -8.98; Si -1.55 0.46 10.24; Si -6.05 -3.88 7.64; Si -0.05 3.07 10.21; C 5.96 3.09 8.30; Si -3.05 -2.16 10.07; Si 3.01 -2.15 10.11; C 0.01 -0.41 10.86; Si 2.96 3.06 10.07; Si 4.47 0.45 10.12; C 2.96 -0.42 10.68; C 1.51 2.21 10.79; C -1.56 2.19 10.79; C -1.52 -3.02 10.62; Si -1.19 -0.54 -11.11; C -3.09 -0.47 10.80; Mo -1.14 2.09 -11.02; Si 1.06 0.76 -11.25; C 1.51 -2.99 10.86; Mo 1.12 -1.84 -11.17; Si 1.12 3.40 -11.08; Si -3.38 0.79 -11.13; Mo -3.39 -1.86 -11.20; C 4.41 2.18 10.79; Mo 3.36 2.10 -11.20; Si 3.40 -0.52 -11.47; Si -1.10 -3.13 -11.55; C -4.51 -2.99 10.79; Si 5.98 3.06 10.23; Si 5.59 3.35 -11.11; Si -5.69 -3.18 -11.25"}, "run_times": ["relaxations with the learned potential PET-MAD, which propose the guest's sites, 3 runs (81 to 144 atoms): 62 to 168 s each on 16 vCPUs (AMD EPYC).", "r²SCAN relaxation, 16 runs (81 to 144 atoms): 60 to 655 s each on 8 vCPUs (AMD EPYC, Intel Xeon).", "r²SCAN single point, with a search for lower electronic states, in the DFT code, 4 runs (81 atoms): 231 to 518 s each on 8 vCPUs (AMD EPYC, Intel Xeon).", "PBEsol stresses of the perfect crystal, for its lattice, in the DFT code (3 atoms): 20 s on 16 vCPUs (AMD EPYC).", "PBEsol single point, with a search for lower electronic states, in the DFT code, 4 runs (81 atoms): 78 to 447 s each on 8 vCPUs (AMD EPYC, Intel Xeon).", "RPBE stresses of the perfect crystal, for its lattice, in the DFT code (3 atoms): 19 s on 16 vCPUs (AMD EPYC).", "RPBE single point, with a search for lower electronic states, in the DFT code, 4 runs (81 atoms): 99 to 456 s each on 8 vCPUs (AMD EPYC, Intel Xeon).", "r²SCAN single point, with a search for lower electronic states, in the DFT code, 10 runs (144 atoms): 281 to 1,475 s each on 16 vCPUs (AMD EPYC, Intel Xeon).", "PBEsol single point, with a search for lower electronic states, in the DFT code, 4 runs (144 atoms): 190 to 1,571 s each on 16 vCPUs (AMD EPYC, AMD EPYC 9755, Intel Xeon).", "RPBE single point, with a search for lower electronic states, in the DFT code, 4 runs (144 atoms): 171 to 1,005 s each on 16 vCPUs (AMD EPYC, Intel Xeon).", "r²SCAN single point, with a search for lower electronic states, in the DFT code (144 atoms): 88 s on one H200.", "PBEsol single point, with a search for lower electronic states, in the DFT code (144 atoms): 44 s on one H200.", "RPBE single point, with a search for lower electronic states, in the DFT code (144 atoms): 50 s on one H200.", "rev-vdW-DF2 stresses of the perfect crystal, for its lattice, in the DFT code (3 atoms): 36 s on 16 vCPUs (Intel Xeon).", "rev-vdW-DF2 single point, with a search for lower electronic states, in the DFT code, 2 runs (81 atoms): 112 to 273 s each on 8 vCPUs (AMD EPYC, Intel Xeon).", "r²SCAN relaxation (432 atoms): 21 s on one H100.", "r²SCAN single point, with a search for lower electronic states, in the DFT code, 2 runs (432 atoms): 69 to 109 s each on one H100.", "PBEsol single point, with a search for lower electronic states, in the DFT code, 2 runs (432 atoms): 27 to 35 s each on one H100.", "RPBE single point, with a search for lower electronic states, in the DFT code, 2 runs (432 atoms): 30 to 32 s each on one H100.", "rev-vdW-DF2 single point, with a search for lower electronic states, in the DFT code, 2 runs (432 atoms): 34 to 42 s each on one H100."]}